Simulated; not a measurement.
{"formula": "CsRb2Ca2Cl7", "space_group": "I4/mmm", "property": "band gap", "method": {"name": "HSE06, without phonons or spin–orbit coupling, but for the values that name the coupling", "program": "dft"}, "notes": ["Coordinates of k are in the reciprocal axes of the conventional cell."], "values": {"band_gap_eV": 6.44, "gap_type": "indirect", "valence_top_at": "zone-boundary point k = (0.5, 0.5, 0)", "conduction_bottom_at": "Γ", "least_direct_gap_eV": 6.6, "least_direct_gap_at": "Γ", "band_gap_with_spin_orbit_eV": 6.43}, "structure": {"cell": {"a": 5.328, "c": 26.97}, "sites": [["Cs", "2a", 0, 0, 0], ["Rb", "4e", 0, 0, 0.1823], ["Ca", "4e", 0, 0, 0.3991], ["Cl", "2b", 0, 0, 0.5], ["Cl", "4e", 0, 0, 0.3004], ["Cl", "8g", 0, 0.5, 0.0981]], "relaxed_in": "r²SCAN+rVV10", "starting_structure": "a calculated one from the Alexandria database"}, "ground_state": {"method": "r²SCAN+rVV10", "program": "dft", "energy_above_hull_meV_per_atom": 13, "band_gap_eV": 5.71, "magnetic_order": "none"}, "notes_on_the_results": {"notes": ["The gap with spin–orbit coupling is HSE06's, less the 0.01 eV that the coupling takes from the gap in r²SCAN on this structure."], "on_the_method": {"known_error": "In our tests on 19 halides to which it gave over 6 eV, HSE06 was 2 eV narrower than the measured gap on average."}}, "run_times": {"this_property": ["HSE06 single point with band energies (12 atoms, 25 k-points, bands at 4 k-points): 30 s on 16 vCPUs (Intel Xeon).", "r²SCAN single point, 2 runs (12 atoms): 8 s (25 k-points) and 12 s (100 k-points) on 4 vCPUs (Intel Xeon).", "r²SCAN single point with band energies, 2 runs (12 atoms, 25 k-points): 12 s (bands at 7 k-points) and 22 s (bands at 30 k-points) on 4 vCPUs (Intel Xeon).", "r²SCAN+SOC single point with band energies (12 atoms, 25 k-points, with a search for the band edges over many further k-points): 17 s on 16 vCPUs (Intel Xeon).", "Together these used 16 vCPU-minutes.", "Of these, the runs added for a study of the band edges with spin–orbit coupling (methods run: r²SCAN, r²SCAN+SOC) used 8.1 vCPU-minutes.", "A calculation may also rest on runs that weren't added for it."]}}